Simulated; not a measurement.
{"formula": "Gd2Mo3O12", "space_group": "Pba2", "property": "vacancy", "of": {"defect": "O vacancy", "site": ["O", "4c", 0.1644, 0.1568, 0.4323], "charge": 0}, "method": {"name": "r²SCAN supercell, relaxed in a fixed cell", "program": "dft", "known_error": "In 25 pure metals the vacancy's energy was 0.3 eV from the measured one on average and up to 1.1 eV off, and O's in twelve oxides 0.8 eV and up to 1.9; no alloy or metallic compound was checked, and of magnetic compounds only two oxides, whose O vacancies were 0.3 and 0.9 eV too high."}, "notes": ["It is in an antiferromagnetic supercell of 68 atoms that repeats every 10.4 Å.", "In the compound the chemical potential of O is at most its element's, and wherever it is lower, the vacancy costs less by as much.", "Only the neutral defect was calculated, though in a crystal with a gap a charged one may cost less.", "An element's sites are numbered in the order in which the structure lists them.", "The remaining notes are on the crystal's structure and ground state.", "A real form can lie above another if it is made at high pressure or temperature. DFT can also misrank two forms, as r²SCAN puts rutile above anatase, and hcp Co above bcc.", "In a wide-gap oxide of Ti, V, Nb, Ta, Mo or W, the gap in r²SCAN is typically 0 to 15% below the measured edge of absorption, by our tests.", "r²SCAN can choose the wrong magnetic order, or give one to a crystal that really has none."], "caution": "The crystal's structure or ground state is in some doubt; see the notes after the results.", "values": {"formation_energy_with_its_atom_put_in_its_element_eV": 5.11, "the_same_with_no_atom_moved_eV": 5.46, "element_as": "O₂ molecules", "change_of_net_moment_muB": 0.0}, "structure": {"cell": {"a": 10.443, "b": 10.404, "c": 10.712}, "sites": [["Gd", "4c", 0.0049, 0.1889, 0], ["Gd", "4c", 0.1886, 0.4924, 0.4744], ["Mo", "4c", 0.0123, 0.2056, 0.3808], ["Mo", "4c", 0.2069, 0.5031, 0.0944], ["Mo", "4c", 0.2426, 0.7419, 0.7376], ["O", "4c", 0.0058, 0.6288, 0.4261], ["O", "4c", 0.0108, 0.1924, 0.2178], ["O", "4c", 0.117, 0.384, 0.0178], ["O", "4c", 0.125, 0.8165, 0.8308], ["O", "4c", 0.1282, 0.9934, 0.0464], ["O", "4c", 0.1121, 0.8859, 0.4461], ["O", "4c", 0.1442, 0.1696, 0.8371], ["O", "4c", 0.1544, 0.6587, 0.057], ["O", "4c", 0.1644, 0.1568, 0.4323], ["O", "4c", 0.1709, 0.623, 0.6439], ["O", "4c", 0.1822, 0.3548, 0.6393], ["O", "4c", 0.1959, 0.4775, 0.2559]], "relaxed_in": "r²SCAN", "starting_structure": "a measured one from the Crystallography Open Database"}, "ground_state": {"method": "r²SCAN", "program": "dft", "energy_above_hull_meV_per_atom": 9, "magnetic_order": "antiferromagnetic", "kind_of_order_is_decided_in_this_method": false}, "notes_on_the_results": {"notes": ["Of the sites that DFT relaxed, the cheapest is O9.", "Relaxing moves the nearest atom, Mo, by 0.22 Å outwards.", "The crystal's gap in r²SCAN is 4.03 eV, and the vacancy leaves 2.0 electrons in it, about 2.6 eV above the valence band.", "A learned potential (PET-OMat) gave DFT its first guesses, and found no other low minimum by pushing the atoms around this vacancy. DFT also started from the undistorted crystal, and that gave the form that counts. Also relaxed: another O9 from the undistorted crystal, at the same energy (its largest move is O's 0.45 Å and its highest filled level lies about 2.6 eV above the valence band); O3, at the same energy (its largest move is O's 0.75 Å, its shortest new contact is O–O at 3.30 Å and its highest filled level lies about 2.6 eV above the valence band); another O3, at the same energy (its largest move is O's 0.75 Å, its shortest new contact is O–O at 3.30 Å and its highest filled level lies about 2.6 eV above the valence band); O8, 0.02 eV higher; another O8 from a pushed guess, 0.02 eV higher; O6 from its first guess, 0.02 eV higher; another O6 from its first guess, 0.02 eV higher; O2, 0.04 eV higher; another O2, 0.04 eV higher; O12 from its first guess, 0.05 eV higher; another O12 from its first guess, 0.05 eV higher; O10, 0.07 eV higher; and 15 more. Further sites were relaxed only with that potential, which can't rule out O5, another O5, O1 and another O1.", "The remaining notes are on the crystal's structure and ground state.", "The crystal lies 9 meV per atom above another structure of this formula, a measured one (COD 4002087) in space group C2/c.", "The magnetic order is undecided, since the lowest states are too close to rank with confidence."]}, "run_times": {"this_property": ["The learned potential PET-OMat, relaxations of a supercell with a vacancy (67 atoms, 24 defect positions): 8.8 min on 16 vCPUs (AMD EPYC).", "r²SCAN relaxation in a fixed cell, 45 runs (4 k-points, spin-polarised): from 55 s (68 atoms, 7 steps) to 3.0 min (67 atoms, 15 steps) on 16 vCPUs (AMD EPYC), summing to 71 min.", "r²SCAN single point, 45 runs (spin-polarised): from 40 s (67 atoms, 4 k-points) to 6.4 min (67 atoms, 3×3×3 k-mesh) on 16 vCPUs (AMD EPYC), summing to 1.9 h.", "Together these used 51 vCPU-hours.", "Its runs, timed or not, include those on the perfect crystal, but not any shared ones behind its element's energy."]}}